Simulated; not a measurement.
{"formula": "CsSrCdBr5", "space_group": "C2/c", "property": "electric field gradients and quadrupole couplings", "method": {"name": "r²SCAN+rVV10", "program": "dft", "known_error": "In our tests on 74 crystals, 83 quadrupole couplings of various elements lay typically 10% from the measured ones, and within 25% four times in five, though small ones can be far off."}, "notes": ["The gradients are for atoms at rest. Vzz is the tensor's principal value of largest size. A coupling is the size of eQVzz/h, for the isotope's tabulated quadrupole moment Q (Stone, IAEA, INDC(NDS)-0833, 2021). A site's number counts its element's sites in the structure's order.", "The remaining notes are on the crystal's structure and ground state.", "The gap of a halide in r²SCAN+rVV10 is typically 25 to 35% too narrow, by our tests."], "caution": "Some of these results are doubtful; see the notes after them.", "structure": {"cell": {"a": 9.733, "b": 13.297, "c": 10.553, "beta": 112.19}, "sites": [["Cs", "4e", 0, 0.3538, 0.25], ["Sr", "4a", 0, 0, 0], ["Cd", "4e", 0, 0.6842, 0.25], ["Br", "4e", 0, 0.0924, 0.25], ["Br", "8f", 0.1193, 0.2101, 0.6109], ["Br", "8f", 0.1809, 0.4269, 0.9503]], "relaxed_in": "r²SCAN+rVV10", "starting_structure": "a calculated one from the Alexandria database"}, "values": {"sites": {"Cs": {"Vzz_1e21_V_per_m2": 6.19, "asymmetry": 0.15, "isotope": "133Cs", "quadrupole_coupling_size_MHz": 0.514, "highest_NQR_line_MHz": 0.11}, "Sr": {"Vzz_1e21_V_per_m2": -5.96, "asymmetry": 0.22, "isotope": "87Sr", "quadrupole_coupling_size_MHz": 43.9, "highest_NQR_line_MHz": 7.29}, "Cd": {"Vzz_1e21_V_per_m2": -3.99, "asymmetry": 0.51}, "Br1": {"Vzz_1e21_V_per_m2": 3.5, "asymmetry": 0.96, "Vzz_axis": "at 26° to its shortest bond (to Sr)", "isotope": "79Br", "quadrupole_coupling_size_MHz": 26.1, "highest_NQR_line_MHz": 14.9}, "Br2": {"Vzz_1e21_V_per_m2": 21.3, "asymmetry": 0.23, "Vzz_axis": "towards a neighbouring Cd", "isotope": "79Br", "quadrupole_coupling_size_MHz": 159, "highest_NQR_line_MHz": 80.4}, "Br3": {"Vzz_1e21_V_per_m2": 21.3, "asymmetry": 0.18, "Vzz_axis": "towards a neighbouring Cd", "isotope": "79Br", "quadrupole_coupling_size_MHz": 159, "highest_NQR_line_MHz": 79.9}}}, "ground_state": {"method": "r²SCAN+rVV10", "program": "dft", "energy_above_hull_meV_per_atom": 79, "magnetic_order": "none"}, "notes_on_the_results": {"notes": ["By Löwdin's projections, Br1's p orbital along the axis of Vzz holds 1.79 electrons, and the two across it 1.83 each on average; Br2's p orbital along the axis of Vzz holds 1.76 electrons, and the two across it 1.88 each on average; Br3's p orbital along the axis of Vzz holds 1.77 electrons, and the two across it 1.89 each on average. These counts move charge from anions to cations, so they compare only between sites with like neighbours, and to about 0.03 electron. In our tests an imbalance of under 0.2 electron followed the gradient poorly.", "Where the asymmetry is near 1, Vzz's sign and axis say little."]}, "run_times": {"this_property": ["r²SCAN+rVV10 single point with electric field gradients (16 atoms, 63 k-points): 14 s on 16 vCPUs (Intel Xeon).", "r²SCAN+rVV10 single point (16 atoms, 63 k-points): 20 s on 16 vCPUs (Intel Xeon).", "Together these used 9.1 vCPU-minutes."]}}